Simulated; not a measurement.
{"formula": "BaIr2GaP", "space_group": "I4mm", "property": "optical response and colour of a metal", "method": {"name": "r²SCAN", "program": "dft", "known_error": "In our tests on 21 metals, its reflectance near 633 nm missed the measured one by 4 percentage points in the median, but by 19 to 28 in copper, TiN and AuAl₂, and in an earlier test by 38 in VN."}, "notes": ["The spectrum is that of independent particles, without local fields or spin–orbit coupling. The free electrons' damping isn't calculated, but taken as 0.1 eV. The transitions between bands are smeared by 0.1 eV, and their lifetimes, which would smooth peaks and dips, are left out.", "A reflectance is a flat surface's at normal incidence, and the colour is that of its mirror reflection in daylight. They and ε are means over polarisations. The film is free-standing and has that mean ε, and the sunlight is AM1.5G. The sphere is far smaller than the wavelength, and a value for a range is a mean over photon energy.", "The lowest plasmon is taken as the first energy at which ε₁ rises through zero with an ε₂ under 2, or under 5 if that zero is sharp. The strongest peak of energy loss can lie far higher. Over 8 eV ε₁ often grazes zero, so the plasmon can be many eV wide, and another zero could have counted. Its energy hasn't been tested against measurement."], "structure": {"cell": {"a": 4.1, "c": 12.338}, "sites": [["Ba", "2a", 0, 0, 0], ["Ir", "4b", 0, 0.5, 0.232], ["Ga", "2a", 0, 0, 0.3464], ["P", "2a", 0, 0, 0.6453]], "relaxed_in": "r²SCAN", "starting_structure": "a calculated one from the Open Quantum Materials Database"}, "values": {"unscreened_plasma_energy_of_free_electrons_eV": 2.96, "least_unscreened_plasma_energy_over_polarisations_eV": 2.56, "polarisation_of_plasmon_and_onset": "along c", "lowest_plasmon_eV": 12.79, "interband_onset_eV": null, "reflectance_percent": {"450 nm": 40, "550 nm": 41, "633 nm": 49, "650 nm": 50}, "permittivity_at_633_nm": {"ε1": 2.2, "ε2": 15}, "interband_ε2": {"0.5 eV": 23, "0.75 eV": 18, "1 eV": 15, "1.25 eV": 15, "1.5 eV": 17, "2 eV": 14, "3 eV": 12, "5 eV": 7.4}, "colour_CIELAB": {"L*": 71, "a*": 6, "b*": 3, "C*": 6}, "sunlight_absorbed_by_an_opaque_piece_percent": 53, "daylight_through_a_10_nm_film_percent": 35, "width_of_hyperbolic_range_eV": 0.0, "absorption_of_a_small_sphere_in_water_um2_per_um3": {"400 to 700 nm": 17, "700 to 1350 nm": 5.4}, "mean_interband_ε2_from_800_to_2500_nm": 17}, "ground_state": {"method": "r²SCAN", "program": "dft", "energy_above_hull_meV_per_atom": 0, "magnetic_order": "none"}, "notes_on_the_results": {"notes": ["The free electrons' plasma energy is 2.96 eV (2.6 across c and 3.6 along c). The plasmon is given for light polarised along c, where the crystal conducts best. That polarisation's ε₁ first rises through zero at 1.22 eV, but with an ε₂ of 15 that is too damped to count as a plasmon. The lowest zero that is sharp, or has little loss, is the plasmon at 12.79 eV.", "Up to 8 eV, the mean ε₂ of the transitions between bands has local peaks of 23 at 0.6 eV and 21 at 1.7 eV. For light polarised along c, the ε₂ of the transitions between bands is already over 1 at 0.3 eV, the lowest energy that is looked at, so no onset is given. A clear window, in which it stays under 1 just above the plasmon, is looked for only where the plasmon lies under 5 eV.", "At 633 nm, by axis, ε is 5.1 + 17i across c and −3.7 + 11i along c. Depending on the polarisation, it reflects 48% across c and 52% along c, a contrast of 4 points.", "Between 0.5 and 5 eV, a small sphere of it in water absorbs with its most prominent peak at 2.21 eV, where its cross-section for each volume is 19 μm² per μm³ and ε is −1.6 + 6.3i for the polarisation that absorbs most. By 5 eV that cross-section has risen further, to 52. The sphere's plasmon needs ε₁ near −3.5 and a small ε₂.", "From 5.03 eV to 5.90 eV, ε₁ is negative for one polarisation and positive for another, and that is the widest of several such stretches. But to count as hyperbolic it has to be larger in size than ε₂ in both, and no such range is 0.05 eV wide. Within that stretch it comes nearest at 5.28 eV, where ε is −0.73 + 6.7i across c and 2.1 + 6.6i along c."]}, "run_times": {"this_property": ["r²SCAN single point with independent-particle optics (5 atoms, 576 k-points, 46 empty bands, k·p interpolation between the k-points): 6.5 min on 4 vCPUs (AMD EPYC)."]}}